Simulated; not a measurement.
{"formula": "YAc3P2N6", "space_group": "P-3m1", "property": "relaxed structure and formation energy", "method": {"name": "r²SCAN", "program": "dft", "known_error": "On compounds other than oxides and halides in our tests, it missed measured formation enthalpies by 0.06 eV per atom and volumes by 1.6% on average. Its competing phases and elements may have used any of our builds."}, "notes": ["A learned potential took the relaxation's first steps, and DFT finished it. No distortion of lower symmetry was looked for, except any that an order of spins or orbitals brings, so the crystal may be unstable against one.", "The values with spin–orbit coupling rest on a further run, with no atom moved. All the others leave it out.", "In our tests the cohesive energies of 22 transition metals missed by 0.4 eV per atom on average, and a compound carries its elements' errors in proportion.", "A label such as Ac1 counts that element's sites, in the structure's order.", "Our list of phases has no other structure of this formula, so none was compared.", "Actinium has no stable isotope, so this crystal is radioactive.", "The gap in r²SCAN is typically 20 to 30% too narrow, by our tests."], "values": {"formation_energy_eV_per_atom": -1.426, "energy_above_hull_meV_per_atom": 12, "cohesive_energy_eV_per_atom": 5.61, "band_gap_eV": 1.5, "gap_is_direct": false, "least_direct_gap_eV": 1.72, "density_g_per_cm3": 7.66, "volume_Å3_per_atom": 16.55, "magnetic_order": "none", "formation_energy_with_spin_orbit_eV_per_atom": -1.422, "band_gap_with_spin_orbit_eV": 1.5, "least_direct_gap_with_spin_orbit_eV": 1.72, "dimensions_of_bonding": 3, "is_polar": false, "nearest_neighbours_Å": {"P–N": 1.68, "Y–N": 2.3, "Ac–N": 2.7}, "neighbours": {"Y": "6 N at 2.30 Å [YN₆ octahedron, angles 87 to 93°]", "Ac1": "6 N at 2.70 Å", "Ac2": "9 N (3 at 2.91 and 6 at 2.93 Å), 5 P (1 at 3.17, 3 at 3.51 and 1 at 3.61 Å) and 3 Y at 3.52 Å", "P": "3 N at 1.68 Å and 8 Ac at 3.17 to 3.61 Å", "N": "1 P at 1.68 Å, 1 Y at 2.30 Å and 4 Ac (1 at 2.70, 1 at 2.91 and 2 at 2.93 Å)"}, "shortest_distances_of_other_pairs_Å": {"Y–Ac": 3.39, "Ac–Ac": 3.98}, "lowest_mixture_of_other_formulas": [{"formula": "Ac3PN5", "space_group": "I4/mcm", "share_of_atoms": 0.474, "formation_energy_eV_per_atom": -1.304, "structure_is_from": "Alexandria"}, {"formula": "Ac2P3N7", "space_group": "C2/c", "share_of_atoms": 0.263, "formation_energy_eV_per_atom": -1.235, "structure_is_by_analogy": true}, {"formula": "YN", "space_group": "Fm-3m", "share_of_atoms": 0.167, "formation_energy_eV_per_atom": -1.959, "structure_is_from": "the Materials Project"}, {"formula": "AcP", "space_group": "Fm-3m", "share_of_atoms": 0.097, "formation_energy_eV_per_atom": -1.75, "structure_is_by_analogy": true}], "energy_above_that_mixture_meV_per_atom": 12}, "structure": {"cell": {"a": 5.817, "c": 6.779}, "sites": [["Y", "1a", 0, 0, 0], ["Ac", "1b", 0, 0, 0.5], ["Ac", "2d", "1/3", "2/3", 0.1574], ["P", "2d", "1/3", "2/3", 0.6902], ["N", "6i", 0.1814, 0.8186, 0.7931]], "relaxed_in": "r²SCAN", "before_relaxation": {"source": "a calculated one from the Alexandria database", "space_group": "P-3m1", "cell": {"a": 5.844, "c": 6.782}, "sites": [["Y", "1a", 0, 0, 0], ["Ac", "1b", 0, 0, 0.5], ["Ac", "2d", "1/3", "2/3", 0.1561], ["P", "2d", "1/3", "2/3", 0.6879], ["N", "6i", 0.1814, 0.8186, 0.792]]}}, "notes_on_the_results": {"notes": ["The hull is built from a list of measured and predicted phases of these elements, in the same method. Most of those were relaxed by a learned potential and then loosely by DFT, which in a few left the potential's cell as it was. Where a further search of such a phase's structure and magnetic order ended lower and lowers the hull, that result counts.", "Through its 6 N, Y shares faces with 8 Ac, and corners with 6 P. Through its 6 N, Ac1 shares faces with 2 Y, edges with 6 Ac, and corners with 6 Ac (Ac–N–Ac 169°) and 6 P. Through its 9 N, Ac2 shares faces with 3 Y, 3 Ac and 1 P, edges with 3 Ac and 3 P, and corners with 9 Ac. Through its 3 N, P shares a face with 1 Ac, edges with 3 Ac, and corners with 3 Y and 3 Ac.", "The formation energy is relative to hcp Y (ferromagnetic in r²SCAN, unlike the real metal; the moments lower that metal by about 40 meV per Y atom), fcc Ac, black P (measured enthalpies usually start from red P or else from white P, which lies higher) and N₂ molecules.", "No moments survive from a start with parallel spins.", "The band gap is indirect, from A to K. The least direct gap lies at A."]}, "run_times": {"relaxation_and_ground_state": ["The learned potential PET-MAD, first guess at the structure, which DFT may not use (12 atoms): 12 s on 4 vCPUs (Intel Xeon).", "r²SCAN single point, 3 runs (12 atoms): from 9 s (36 k-points) to 29 s (4×4×4 k-mesh, spin-polarised) on 4 vCPUs (Intel Xeon), summing to 55 s.", "r²SCAN relaxation (12 atoms, 4×4×4 k-mesh, 7 steps): 53 s on 4 vCPUs (Intel Xeon).", "r²SCAN single point with band energies, 4 runs (12 atoms, 4×4×4 k-mesh): from 10 s (bands at 6 k-points) to 22 s (bands at 40 k-points) on 4 vCPUs (Intel Xeon), summing to 65 s.", "r²SCAN+SOC single point with band energies (12 atoms, 36 k-points, bands at 9 k-points): 26 s on 16 vCPUs (Intel Xeon).", "Together these used 19 vCPU-minutes."]}}